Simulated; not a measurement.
{"formula": "TlBaPuCl6", "space_group": "P-31c", "property": "relaxed structure and formation energy", "method": {"name": "r²SCAN+rVV10", "program": "dft", "known_error": "On compounds of Pa to Cm in our tests, with or without rVV10, it missed over 50 measured formation enthalpies by 0.07 to 0.08 eV per atom and 147 volumes by 2.2% on average."}, "notes": ["A learned potential took the relaxation's first steps, and DFT finished it. No distortion of lower symmetry was looked for, except any that an order of spins or orbitals brings, so the crystal may be unstable against one.", "The values with spin–orbit coupling rest on a further run, with no atom moved and the spins started along c. All the others leave it out. With Pa to Cm we haven't tested the coupling's effect on the formation energy against measurement, and it can differ much between functionals and between programs.", "The hull is built from a list of measured and predicted phases of these elements, in the same method. Most of those were relaxed by a learned potential and then loosely by DFT, which in a few left the potential's cell as it was.", "In our tests the cohesive energies of Th to Cm missed by up to 1 eV per atom.", "Without spin–orbit coupling, which lowers free atoms of Tl, Pb, Bi and Po, the cohesive energy is too high.", "The density takes Pu's mass number as 244.", "Our list of phases has no other structure of this formula, so none was compared.", "A partly filled 5f shell has several states in r²SCAN, and a calculation can end in one that is up to 0.1 eV per atom above the lowest, with another gap and another ranking of the magnetic orders.", "The moments on plutonium are the spins alone, without the orbital moment, which opposes the spin and is usually as large or larger. The real moments on plutonium, and their order, may be quite different, or they may vanish. With five 5f electrons plutonium's real moment is about 1 μB at most, and with six it is zero, so a larger spin here doesn't mean a larger real moment.", "Plutonium has no stable isotope, so this crystal is radioactive.", "With spin–orbit coupling a gap in r²SCAN+rVV10 is usually too narrow, so it needn't be nearer the real one than the gap without.", "r²SCAN+rVV10 can choose the wrong magnetic order, or give one to a crystal that really has none."], "caution": "Some of these results are doubtful; see the notes after them.", "values": {"formation_energy_eV_per_atom": -2.304, "energy_above_hull_meV_per_atom": 111, "cohesive_energy_eV_per_atom": 4.1, "band_gap_eV": 1.11, "gap_is_direct": true, "least_direct_gap_eV": 1.11, "density_g_per_cm3": 4.29, "volume_Å3_per_atom": 34.35, "magnetic_order": "ferromagnetic", "kind_of_order_is_decided_in_this_method": false, "net_moment_μB_per_formula_unit": 5.0, "formation_energy_with_spin_orbit_eV_per_atom": -2.272, "band_gap_with_spin_orbit_eV": 0.96, "dimensions_of_bonding": 3, "is_polar": false, "nearest_neighbours_Å": {"Pu–Cl": 2.72, "Ba–Cl": 3.07, "Tl–Cl": 3.17}, "neighbours": {"Tl": "6 Cl at 3.17 Å [TlCl₆ octahedron, angles 80 to 100°]", "Ba": "6 Cl at 3.07 Å [BaCl₆ octahedron, angles 73 to 99°]", "Pu": "6 Cl at 2.72 Å [PuCl₆ octahedron, angles 84 to 94°]", "Cl": "1 Pu at 2.72 Å, 1 Ba at 3.07 Å and 1 Tl at 3.17 Å"}, "lowest_mixture_of_other_formulas": [{"formula": "Tl2PuCl5", "space_group": "Pnma", "share_of_atoms": 0.444, "formation_energy_eV_per_atom": -1.904, "structure_is_from": "Alexandria"}, {"formula": "BaCl2", "space_group": "Pnma", "share_of_atoms": 0.333, "formation_energy_eV_per_atom": -3.03, "structure_is_from": "the Materials Project"}, {"formula": "PuCl3", "space_group": "P6_3/m", "share_of_atoms": 0.222, "formation_energy_eV_per_atom": -2.514, "structure_is_from": "the Materials Project"}], "energy_above_that_mixture_meV_per_atom": 111}, "structure": {"cell": {"a": 7.759, "c": 11.857}, "sites": [["Tl", "2b", 0, 0, 0], ["Ba", "2c", "1/3", "2/3", 0.25], ["Pu", "2d", "2/3", "1/3", 0.25], ["Cl", "12i", 0.0332, 0.3764, 0.6257]], "relaxed_in": "r²SCAN+rVV10", "before_relaxation": {"source": "a calculated one from the Alexandria database", "space_group": "P-31c", "cell": {"a": 7.789, "c": 12.825}, "sites": [["Tl", "2b", 0, 0, 0], ["Ba", "2c", "1/3", "2/3", 0.25], ["Pu", "2d", "2/3", "1/3", 0.25], ["Cl", "12i", 0.035, 0.3773, 0.6335]]}}, "notes_on_the_results": {"notes": ["Through its 6 Cl, Tl shares corners with 6 Ba and 6 Pu. Through its 6 Cl, Ba shares edges with 3 Pu, and corners with 6 Tl. Through its 6 Cl, Pu shares edges with 3 Ba, and corners with 6 Tl.", "The formation energy is relative to hcp Tl, bcc Ba, distorted δ-Pu (not its usual form, antiferromagnetic in r²SCAN+rVV10, unlike the real metal) and Cl₂ molecules.", "The magnetic order is undecided, since the lowest states are too close to rank with confidence. The spins lie 7.4 Å or more apart and hardly couple, so they would be paramagnetic at all but the lowest temperatures.", "A distortion to a lower symmetry strains the crystal by up to 0.5% and shifts atoms by up to 0.01 Å, which is averaged out in the structure that is given.", "The band gap is direct, at M. Both edges of the gap belong to the majority spin. The valence bands are as high at L, to within 0.01 eV. r²SCAN puts the filled 5f levels of plutonium too high and the empty ones too low, so the real gap may be much wider than r²SCAN's, as it was by 1.5 to 2 eV in our tests of three dioxides."]}, "run_times": {"relaxation_and_ground_state": ["The learned potential PET-OMat, first guess at the structure, which DFT may not use (18 atoms): 13 s on 4 vCPUs (AMD EPYC).", "r²SCAN+rVV10 single point, 2 runs (18 atoms, spin-polarised): 1.7 min (24 k-points, light settings) and 2.6 min (18 k-points) on 4 vCPUs (Intel Xeon).", "r²SCAN+rVV10 single point, 23 runs (spin-polarised): from 28 s (18 atoms, 48 k-points, light settings) to 3.9 min (36 atoms, 45 k-points) on 16 vCPUs, summing to 30 min.", "r²SCAN+rVV10 relaxation, 10 runs (spin-polarised): from 1.8 min (18 atoms, 81 k-points, 2 steps) to 21 min (36 atoms, 48 k-points, 2 steps) on 16 vCPUs (Intel Xeon), summing to 81 min.", "r²SCAN+rVV10 single point with band energies, 3 runs (18 atoms, spin-polarised): from 74 s (12 k-points, bands at 15 k-points) to 2.9 min (60 k-points, bands at 64 k-points) on 16 vCPUs (Intel Xeon), summing to 5.9 min.", "r²SCAN+rVV10+SOC single point with band energies, 2 runs (18 atoms, 12 k-points): 13 min (bands at 15 k-points) and 47 min (with a search for the band edges over many further k-points) on 16 vCPUs (Intel Xeon).", "Together these used 47 vCPU-hours."]}}